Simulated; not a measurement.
{"formula": "Ba2YUO6", "space_group": "I4/m", "property": "magnetic ordering temperature, exchange couplings and magnons", "method": {"name": "r²SCAN+U (U = 1 eV on uranium) fit to collinear orders' energies, with a classical Monte Carlo", "program": "The DFT code and UppASD 6.0.2", "known_error": "Our tests had too few crystals with such spins to give its error."}, "notes": ["These values belong to the calculated collinear order, which may well not be the real one, and another order would have others.", "The couplings are from the energies of collinear orders, with the relaxed crystal held. 14 runs were made, in cells of up to 40 atoms. The k-meshes have 16 to 36 points.", "The Curie–Weiss temperature is much rougher than an ordering temperature, and can have the wrong sign where couplings compete.", "With the same couplings, quantum spins S would have mean-field and Curie–Weiss temperatures (S + 1)/S times as large as these classical ones.", "With a U the couplings and magnons may still be too strong. Classical spins order too low, which can hide that in the temperature.", "The remaining notes are on the crystal's structure and ground state.", "The ground state's moments on uranium are the spins alone, without the orbital moments that spin–orbit coupling brings. The real moments on uranium, and their order, may be quite different, or they may vanish.", "In our tests on UO₂, CeO₂ and CeF₃, the gap in r²SCAN+U was about 1 to 3 eV too narrow (against the measured gaps in Chen and Kaltsoyannis, J. Phys. Chem. C 126, 11426, 2022; Lukens et al., Chemical Science, 2023; and Itoh et al., Journal of Luminescence, 2009).", "With spin–orbit coupling a gap in r²SCAN+U is usually too narrow, so it needn't be nearer the real one than the gap without.", "r²SCAN+U can choose the wrong magnetic order, or give one to a crystal that really has none."], "caution": "Some of these results are doubtful; see the notes after them.", "values": {"curie_temperature_K": null}, "structure": {"cell": {"a": 6.117, "c": 8.814}, "sites": [["Ba", "4d", 0, 0.5, 0.25], ["Y", "2a", 0, 0, 0], ["U", "2b", 0, 0, 0.5], ["O", "4e", 0, 0, 0.2554], ["O", "8h", 0.2042, 0.3078, 0]], "relaxed_in": "r²SCAN+U (U = 1 eV on uranium)", "starting_structure": "a calculated one from the Alexandria database"}, "ground_state": {"method": "r²SCAN+U", "program": "dft", "energy_above_hull_meV_per_atom": 0, "magnetic_order": "ferromagnetic", "kind_of_order_is_decided_in_this_method": false}, "notes_on_the_results": {"notes": ["Because of the f moments of U, none of the figures below is given as a value.", "They are fitted to E = −Σ J e·e over pairs of unit vectors, so a positive J favours parallel spins. There are 4 couplings, out to 8.8 Å, which take in those of longer bonds. Of the couplings, 1 is too small to tell from none, and taken as none. The fit misses the energies by 0.00 meV per spin, where those energies span 0.40 meV per spin. The spins are U 1.0 μB, by the orders' net moments. Spin–orbit coupling is left out, and the functional describes the f moments of U badly, so what follows may be far from the truth. One of the orders lies 0.38 meV per spin below the calculated order.", "The chief couplings in meV, each with the first atom's number of such neighbours: U–U 0.00 (8 at 6.17 Å), −0.06 (4 at 8.65 Å), −0.08 (2 at 8.81 Å).", "All of one atom's couplings add up to: U −0.38 meV.", "Cooled in UppASD, the model ends in a spiral or canted state, 0.38 meV per spin below this order. In that state the U–U pairs at 8.65 Å that are parallel in this order have a mean cosine of −1.00, and the U–U pairs at 8.81 Å that are parallel in this order have a mean cosine of −1.00.", "In a classical Monte Carlo (UppASD) the cooled state orders at 1.1 K, against 1.5 K in mean field. That state isn't the collinear order that was calculated. The order's stiffness depends on distant couplings, which stand in for all longer ones, so the Monte Carlo's figure is rough. The Curie–Weiss temperature is −1.5 K for these classical spins.", "The remaining notes are on the crystal's structure and ground state.", "One compound that might be among its lowest competing phases, Ba₁₇U₁₁O₄₂ (from the Materials Project, space group P-1, with 70 atoms in its primitive cell), went uncalculated, so the energy above the hull may be too low.", "Learned potentials relaxed some other structures of this formula and put them higher, and DFT didn't calculate them, so one may still be lower.", "The magnetic order is undecided, since the lowest states are too close to rank with confidence."]}, "run_times": {"this_property": ["r²SCAN+U single point, 10 runs (spin-polarised): from 12 s (20 atoms, 32 k-points) to 68 s (40 atoms, 18 k-points) on 16 vCPUs, summing to 6.5 min.", "r²SCAN+U single point, 4 runs (20 atoms, spin-polarised): from 78 s to 1.7 min (both of those: 30 k-points) on 4 vCPUs (Intel Xeon), summing to 5.9 min.", "UppASD, classical Heisenberg Monte Carlo temperature scan with the model's ground state (1 spin and 7 couplings per cell, supercells of some thousands of spins): 29 s on 16 vCPUs (AMD EPYC).", "Together these used 2.2 vCPU-hours."]}}